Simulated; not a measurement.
{"film": "amorphous In–Ga–Zn oxide (In:Ga:Zn = 2:1:1)", "defect": "one N in place of an O", "series": "N atoms in place of O in amorphous In–Ga–Zn oxide (In:Ga:Zn = 2:1:1), from site to site", "method": "Plane-wave PAW DFT in our DFT code, at the one k-point (¼, ¼, ¼) and at the film's own fixed lattice. r²SCAN found the structures, with the middle of a smooth cutoff at 330 eV in the searches and then at 540 eV. HSE06, DD-PBE0 and HISS are single points at those structures, at 510 eV. DD-PBE0 has 1/ε∞ = 0.267 of exact exchange, by the film's calculated ε∞, and HISS is a double range-separated hybrid. An even number of electrons was relaxed without spin, and then tested for a lower magnetic state in r²SCAN, but not in the hybrids. \"HSE06, relaxed\" is no single point, but has each structure converged again in HSE06. At each charge DFT relaxed starting structures about the site. Where a first round of those gave a form of the wanted sort, with an even number of electrons, a learned potential proposed more. The lowest form of that sort was taken, which needn't be the lowest in the cell. Where hops were searched, it then settled, step by step, into any lower minimum that it reaches with its charge kept, either over less than 0.2 eV or, if that minimum is no hop away, by a way no higher than its lowest hop. The film wasn't annealed about it. At −1 it's the ion N³⁻ at the chosen O's site, or within 2.5 Å of it. At 0 that N has one hole, and at +1 it's bonded to a neighbouring O, wherever the two then lie. A lone N with two holes, or one that is bonded to several O, wasn't searched. A single hole counts as trapped if two atoms have at least 0.45 of its spin in r²SCAN, by Hirshfeld's moments. r²SCAN tends to spread a hole, and to distort the film too little about it. It may find none where a hybrid would, and the hybrids' single points may bind one too weakly. That, or a missed form, would make the correlation energy U too low. A formation energy has the Fermi level at the same method's conduction edge, counts N from ½N₂ and O from ½O₂ at rest, and has Kumagai and Oba's correction for a charge's images. A level (q/q′) is the Fermi level at which those charges' lowest forms tie. Unless they say otherwise, levels are counted from the same method's conduction edge in the perfect cell, with its atoms at rest, so a positive one is in the band. The valence edge is that cell's highest filled level, and a level under it means that the holes would rather be in the band. Two charges' forms may lie at different places, and what is calculated from both then includes the energy of that move. The edges are from a 2×2×2 mesh through Γ. Electrons that spread over more than a quarter of the atoms are the band's, and give no value. Atoms' charges and spins, lengths and harmonic wavenumbers are r²SCAN's, the last with all but the defect's own atoms held. A free energy adds the ideal gases, those atoms' modes and an O₂'s spin states, less the chosen O's three modes for each O of the film that those atoms include or replace, and no other change in the film's vibrations or edges. To see whether the glass itself had relaxed, each of r²SCAN's forms was undone and relaxed, which can miss a gain. A form one hop away wasn't, and may include one. It's the end of a hop that was recorded, and others may end lower. In, Ga and Zn count as bonded to O, F or N within 2.65, 2.35 and 2.5 Å, and to Cl within 0.35 more. Two anions are bonded within 2.1 Å, or 2.3 with Cl. A metal's count of O leaves out an added O₂. Its bond to O is broken or made if it passes that length by 0.15 Å on both sides. Coordinates are in Å from the middle of the defect's anions, or from the O that has most of a lone hole, as are a form's distances to the chosen site and to other forms. The film's change leaves out any atom that is added or taken out, with its bonds.", "film's_making": "The film is modelled by 8 cubic, periodic and stoichiometric cells of 171 atoms, with no surface and no hydrogen of their own. A learned potential cooled each from a melt, at 10 K/ps from 1,900 to 700 K, at no pressure. r²SCAN relaxed the cells to zero pressure, though a cube keeps a shear stress of about 1 GPa, and aged them: it put a vacancy (neutral, and +2) or a proton at each O, or a hydride beside each metal atom, relaxed, undid that and relaxed again, and kept any form that was over 0.04 eV lower with no O–O or metal–metal bond. A wider search can still find lower ones. A sputtered or ALD film isn't made so, and its structure may differ.", "known_errors": "At 30 sites of ten such defects in three compositions, r²SCAN's search was repeated with up to twice the starts and other random shakes. Of their 55 forms, 51 kept their energy within 0.05 eV. The other four differed by 0.3 to 0.5 eV (20 to 35% of r²SCAN's mean gap), two each way, so a search can miss a lower form. In cells four times as large, relaxed again in r²SCAN at the lower cutoff and with no new search, 55 formation energies moved by 0.13 eV, and 39 levels by 0.12 (root mean squares; both about 9% of that gap). Those of charged added O, of two holes and of two trapped electrons moved by up to 0.5. At the same structures, 16 r²SCAN levels differed in VASP by 0.04 eV, and 47 formation energies by 0.08 (root mean squares; 3 and 6% of that gap). From each method's conduction edge, 27 two-electron levels of added O, and of N, F or Cl in an O's place, lay on average 0.60 eV higher in r²SCAN than in the RPA with G₀W₀'s edge, and 0.42 higher in HSE06 (20 and 14% of G₀W₀'s gap). DD-PBE0's and HISS's differed from the RPA's by 2 and 4% of it (root mean squares).", "lab_check": "No energy or level of this defect in an amorphous film was compared with a measurement, so those and their trends with composition are unchecked. In crystals, the enthalpies of making Zn₃N₂, GaN and InN from their metals' oxides and N₂, with O₂ given off, were compared with measured ones, at 298 K and with r²SCAN's harmonic modes. HSE06's were 8% too low (0.39 eV for each N; a root mean square), which misses our bar of 0.2 eV, DD-PBE0's 8%, r²SCAN's 6% and HISS's 3%. HSE06's changes between metals were off by 22% of the measured changes, within our bar of 50%. In crystalline ZnO, the (0/−1) level's depth under the conduction edge was compared with a measured optical threshold. HSE06's was 45% too shallow (0.95 eV), which misses our bar of 0.3 eV, r²SCAN's 72%, DD-PBE0's 30% and HISS's 27%, though a threshold can overstate a level's depth. There HSE06 puts most of the neutral form's hole on N, as is observed. The level's change between oxides is unchecked. HSE06's gap of amorphous InGaZnO₄ is 21% under measured ones, and DD-PBE0's and HISS's are 8 to 9% over.", "cell": {"atoms": "In36 Ga18 Zn18 O99", "side_Å": 12.94, "film's_density_g/cm³": 6.1}, "site": "cell 8, site 152 (In3Zn), an O that was chosen at random, apart from its cell's others", "that_O_in_the_perfect_film": {"its_metals_(and_how_many_O_each_has)": "Zn at 1.98 Å (5 O), In at 2.07 Å (6 O), In at 2.15 Å (7 O), In at 2.28 Å (6 O)", "Bader_charge_e": -1.29, "electron's_potential_energy_over_the_mean_at_O_eV": 0.33, "atoms_within_3.5_Å_of_it_xyz": "O 0.00 0.00 0.00; Zn -1.61 0.91 -0.73; In 1.55 -1.35 -0.22; In 0.13 1.03 1.88; In 1.21 1.76 -0.82; O -0.61 2.44 0.28; O 2.27 -0.46 1.62; O -0.23 1.74 -2.32; O 2.68 0.28 -1.17; O 0.29 -2.65 -1.52; O -1.99 -0.46 -2.29; O -1.94 -2.41 0.10; O -1.92 0.39 2.46; O 2.04 2.07 1.24; Ga -1.51 -2.17 -1.76; O 1.08 -2.95 1.14; Ga -0.74 -3.13 1.30"}, "cell's_gap_eV": {"r²SCAN": 1.18, "HSE06": 2.25, "DD-PBE0": 3.1, "HISS": 3.16, "HSE06, relaxed": 2.33}, "calculated_static_permittivity_in_the_correction": 13.8, "charges": [{"charge": "+1", "starting_structures": "33, of which 1 shared their charge with a band, or had no bond to hold it", "it_is": "N bonded to an O", "bonds": ["O–N at 1.532 Å"], "its_anions": [{"atom": "O", "its_metals_(and_how_many_O_each_has)": "Ga at 1.86 Å (4 O), In at 2.53 Å (6 O)", "Bader_charge_e": -0.9}, {"atom": "N", "its_metals_(and_how_many_O_each_has)": "Zn at 1.98 Å (4 O), In at 2.18 Å (5 O), In at 2.29 Å (6 O)", "Bader_charge_e": -0.87}], "from_the_chosen_site_Å": 1.73, "film's_change": {"furthest_move": "Ga by 1.03 Å", "move_over_0.5_Å": "1 Ga and 1 O", "bonds_broken": "1 Ga–O", "bonds_made": "1 Ga–O and 1 Zn–O"}, "atoms_within_3.5_Å_xyz": "O -0.47 -0.59 0.12; N 0.47 0.59 -0.12; Ga 0.46 -1.90 1.06; Zn -0.56 1.91 -1.18; In 2.45 -0.14 -0.65; In 1.14 2.08 1.49; O 1.42 -1.50 -2.06; O -0.92 1.67 2.21; O 2.25 -1.78 0.77; In -2.97 -0.90 -0.01; O -0.87 0.77 -2.90; Zn -1.05 -0.09 2.96; O 0.52 -1.29 2.86; Ga 0.05 -0.82 -3.11; O 0.53 3.41 -0.13", "its_own_atoms'_wavenumbers_cm⁻¹": [735, 603, 536, 438, 302, 203], "highest_filled_Kohn–Sham_level,_where_it's_over_the_valence_edge_and_lies_at_the_defect,_from_the_conduction_edge_eV": {"r²SCAN": -0.53, "HSE06": -1.43, "DD-PBE0": -2.27, "HISS": -2.27, "HSE06, relaxed": -1.4}, "formation_energy_eV": {"r²SCAN": 5.08, "HSE06": 5.21, "DD-PBE0": 5.62, "HISS": 5.91, "HSE06, relaxed": 5.24}, "of_which_the_images'_correction_in_r²SCAN_eV": 0.09, "to_add_for_a_free_energy_eV": {"against": "1 bar of N₂ and 0.2 bar of O₂"}}, {"charge": "0", "starting_structures": "7, of which 1 shared their charge with a band, or had no bond to hold it", "its_anions": [{"atom": "N", "its_metals_(and_how_many_O_each_has)": "Zn at 1.95 Å (4 O), In at 2.09 Å (4 O), In at 2.16 Å (5 O), In at 2.35 Å (5 O)", "Bader_charge_e": -1.23, "spin": 0.56}], "atoms_with_at_least_0.1_of_the_hole's_spin": [{"atom": "N", "its_metals_(and_how_many_O_each_has)": "Zn at 1.95 Å (4 O), In at 2.09 Å (4 O), In at 2.16 Å (5 O), In at 2.35 Å (5 O)", "Bader_charge_e": -1.23, "spin": 0.56, "is_the_defect's_own_atom": true}, {"atom": "O", "its_metals_(and_how_many_O_each_has)": "In at 2.09 Å (6 O), Zn at 2.14 Å (4 O), In at 2.23 Å (5 O), In at 2.28 Å (5 O)", "Bader_charge_e": -1.21, "spin": 0.17, "from_the_first_Å": 2.48, "is_the_defect's_own_atom": false}], "from_the_chosen_site_Å": 0.05, "film's_change": {"furthest_move": "O by 0.74 Å", "move_over_0.5_Å": "1 O", "bonds_broken": "1 In–O and 1 Zn–O", "bonds_made": "1 Zn–O"}, "atoms_within_3.5_Å_xyz": "N 0.00 0.00 0.00; Zn -1.57 0.86 -0.77; In 1.54 -1.39 -0.18; In 0.18 1.01 1.90; In 1.32 1.74 -0.88; O -0.50 2.42 0.23; O -0.16 1.72 -2.34; O 2.44 -0.52 1.56; O 0.29 -2.64 -1.50; O -1.91 -2.42 0.12; O -1.98 -0.48 -2.34; O 2.12 2.02 1.21; O -1.88 0.38 2.53; Ga -1.52 -2.18 -1.76; O 1.10 -2.96 1.17", "formation_energy_eV": {"r²SCAN": 4.92, "HSE06": 5.09, "DD-PBE0": 5.13, "HISS": 5.38, "HSE06, relaxed": 5.08}}, {"charge": "−1", "starting_structures": "22", "it_is": "a nitride ion", "its_anions": [{"atom": "N", "its_metals_(and_how_many_O_each_has)": "Zn at 1.97 Å (4 O), In at 2.01 Å (4 O), In at 2.15 Å (5 O), In at 2.15 Å (5 O)", "Bader_charge_e": -1.5}], "from_the_chosen_site_Å": 0.19, "film's_change": {"furthest_move": "O by 1.05 Å", "move_over_0.5_Å": "1 O", "bonds_broken": "1 In–O and 1 Zn–O", "bonds_made": "1 Ga–O and 1 Zn–O"}, "atoms_within_3.5_Å_xyz": "N 0.00 0.00 0.00; Zn -1.69 0.80 -0.62; In 1.32 -1.52 -0.03; In 1.09 1.67 -0.79; In -0.01 0.99 1.91; O -0.76 2.45 0.33; O -0.35 1.73 -2.31; O 2.37 -0.63 1.69; O 1.96 1.98 1.34; O -2.16 -0.55 -2.23; O 0.09 -2.82 -1.40; Ga -1.69 -2.25 -1.65; O -2.11 -2.49 0.22; O -2.06 0.32 2.57; Zn -0.61 0.23 -3.38; O 0.92 -3.07 1.33", "its_own_atoms'_wavenumbers_cm⁻¹": [768, 499, 439], "highest_filled_Kohn–Sham_level,_where_it's_over_the_valence_edge_and_lies_at_the_defect,_from_the_conduction_edge_eV": {"HISS": -2.4}, "formation_energy_eV": {"r²SCAN": 4.27, "HSE06": 4.03, "DD-PBE0": 3.7, "HISS": 3.91, "HSE06, relaxed": 4.0}, "of_which_the_images'_correction_in_r²SCAN_eV": 0.09, "to_add_for_a_free_energy_eV": {"against": "1 bar of N₂ and 0.2 bar of O₂", "100 °C": -0.05}}], "between_the_charges'_forms_in_r²SCAN_Å": {"+1 and 0": 1.7, "+1 and −1": 1.9, "0 and −1": 0.2}, "levels_from_the_conduction_edge_eV": {"(+1/−1)": {"r²SCAN": -0.4, "HSE06": -0.59, "DD-PBE0": -0.96, "HISS": -1.0, "HSE06, relaxed": -0.62}, "(+1/0)": {"r²SCAN": -0.16, "HSE06": -0.12, "DD-PBE0": -0.49, "HISS": -0.53, "HSE06, relaxed": -0.16}, "(0/−1)": {"r²SCAN": -0.65, "HSE06": -1.06, "DD-PBE0": -1.43, "HISS": -1.47, "HSE06, relaxed": -1.09}}, "those_levels_over_the_valence_edge_eV": {"(+1/−1)": {"r²SCAN": 0.77, "HSE06": 1.66, "DD-PBE0": 2.14, "HISS": 2.16, "HSE06, relaxed": 1.71}, "(+1/0)": {"r²SCAN": 1.02, "HSE06": 2.13, "DD-PBE0": 2.61, "HISS": 2.63, "HSE06, relaxed": 2.17}, "(0/−1)": {"r²SCAN": 0.53, "HSE06": 1.19, "DD-PBE0": 1.67, "HISS": 1.69, "HSE06, relaxed": 1.24}}, "correlation_energy_U,_the_second_electron's_level_less_the_first's_eV": {"r²SCAN": -0.49, "HSE06": -0.94, "DD-PBE0": -0.94, "HISS": -0.94, "HSE06, relaxed": -0.93}, "stablest_of_these_charges_at_the_conduction_edge,_before_any_hop": {"r²SCAN": "−1", "HSE06": "−1", "DD-PBE0": "−1", "HISS": "−1", "HSE06, relaxed": "−1"}, "those_methods_agree_on_it": true, "formation_energy_of_this_site's_bare_vacancy,_before_any_settling_elsewhere,_by_charge_eV": {"+2": {"r²SCAN": 2.87, "HSE06": 3.06, "DD-PBE0": 3.84, "HISS": 4.19, "HSE06, relaxed": 3.13}, "0": {"r²SCAN": 2.9, "HSE06": 2.72, "DD-PBE0": 2.78, "HISS": 3.28, "HSE06, relaxed": 2.73}}, "energy_of_filling_it_from_½N₂,_with_electrons_at_the_conduction_edge_eV": {"from charge 0 to −1": {"r²SCAN": 1.38, "HSE06": 1.31, "DD-PBE0": 0.91, "HISS": 0.63, "HSE06, relaxed": 1.26}, "from charge +2 to −1": {"r²SCAN": 1.41, "HSE06": 0.97, "DD-PBE0": -0.14, "HISS": -0.28, "HSE06, relaxed": 0.87}}, "note_on_the_runs": "A run of rough relaxations has up to four, with the time of all and the steps of the longest.", "run_times": ["rough r²SCAN relaxations of a search, in our DFT code, 31 runs (171 atoms): 82 to 1,976 s each on 4 vCPUs (AMD EPYC, Intel Xeon).", "relaxations with a learned potential, and not DFT, 2 runs (171 atoms): 3 to 6 s each on one shared H100.", "r²SCAN relaxation and single point, in our DFT code, 6 runs (171 atoms): 231 to 794 s each on 8 vCPUs (AMD EPYC, Intel Xeon).", "single points in HSE06, DD-PBE0, HISS, with the search for lower states, in our DFT code, 3 runs (171 atoms): 47 to 125 s each on one H100.", "HSE06 relaxation and single point, in our DFT code, 3 runs (171 atoms): 31 to 53 s each on one H100.", "r²SCAN force constants by finite differences, in our DFT code, 3 runs (171 atoms): 285 to 1,876 s each on 8 vCPUs (Intel Xeon).", "the molecule N₂ in each method, with its modes, in our DFT code (2 atoms): 489 s on 8 vCPUs (Intel Xeon).", "the molecule O₂ in each method, in our DFT code (2 atoms): 291 s on 8 vCPUs (AMD EPYC).", "rough r²SCAN relaxations of a search, in our DFT code (171 atoms): 51 s on 8 vCPUs (AMD EPYC).", "single points in HSE06, DD-PBE0, HISS, with the search for lower states, in our DFT code (171 atoms): 50 s on one H200.", "HSE06 relaxation and single point, in our DFT code (171 atoms): 29 s on one H200.", "single points in r²SCAN, HSE06, DD-PBE0, HISS, with the search for lower states, in our DFT code (171 atoms): 142 s on one H100.", "single points in HSE06, with the search for lower states, in our DFT code (171 atoms): 44 s on one H200."]}